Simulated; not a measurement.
{"material": "HfCuSi2", "space_group": "P4/nmm (129)", "method": "Plane-wave PAW DFT in our DFT code, on a perfect, fully ordered crystal, which may really be disordered, or stable only at another pressure or temperature. The main method, r²SCAN, relaxed it at 0 K within its space group, and searched its primitive cell for a lower electronic or magnetic state. Its Fermi surface is in r²SCAN, PBEsol, LAK (the meta-GGA of Lebeda, Aschebrock and Kümmel), HSE06 and r²SCAN with spin–orbit coupling, all from that structure and any moments, with no further search. Spin–orbit coupling is left out unless it's named. The interpolated bands were cut into sheets at a row of energies, for a thermal mean at 295 K, and Chambers's formula was summed over the electrons' semiclassical orbits on them, without magnetic breakdown. Except in any section on phonons, the scattering isn't calculated. Every state is assumed to have either the same mean free path λ or the same relaxation time, whose size then cancels from the weak-field Hall coefficient. In r²SCAN, PBEsol, LAK, HSE06 and r²SCAN with spin–orbit coupling the sheets are the program's coarser ones, since the run with the usual ones failed. The Hall tensors for assumed scattering in r²SCAN, PBEsol, LAK, HSE06 and r²SCAN with spin–orbit coupling, at 295 K, and any bands' parts of them, come instead from further runs, in which our own code summed the weak-field limit of Chambers's formula over the sheets' triangles, with no orbits. Those sheets were cut at the usual accuracy, though in r²SCAN, PBEsol, LAK, HSE06 and r²SCAN with spin–orbit coupling without the program's optional refinement.", "definitions": "The Hall tensor R is that of E = (R B) × J, and is negative for electrons. Its mean is a third of its trace. The Hall density is 1/|eR|, from that mean, and counts the carriers only for a single round pocket. ρλ is the resistivity times an equal path, and its mean is that of the mean conductivity. The Hall mobility is the size of the mean R over the mean resistivity, so in an anisotropic metal it mixes directions. It's left out where the anisotropy is extreme, or puts it above the mobility for every choice of axes. The ballistic conductance is per area of the named plane. x lies along a, y in the plane of a and b, and z at right angles to both.", "tests": "Our tests, as shares of a Hall tensor's largest component (or of 0.5e-10 m³/C, if that is more), for assumed scattering: in the main method, finer meshes and sheets moved about 4,000 metals' tensors at 0 K by a median 0.3%, about one in 100 by over 10%, and the worst by 56%. Our own sum over the triangles stands in for the orbits where the usual sheets failed, where ρλ differs over tenfold between directions, or where the tensors at 0 and 295 K lie very far apart. In PBEsol, VASP with BoltzTraP2 repeated 131 cells of up to 8 atoms within a median 2.5% for equal paths and 5% for equal times, though a tenth were over about 20% off, and the worst 73%. The finer settings moved the mean transverse magnetoresistance at 100 T nm by a median 0.3% of itself and up to 20%, where it's over 0.001%. HSE06's k-mesh is twice as coarse as the others', and neither it nor the phonons' meshes were tested.", "lab_check": "Our Hall coefficients missed their lab check, which was fixed beforehand for equal paths. In 15 nonmagnetic compounds at room temperature, two of them silicides and none an aluminide, the main method's differed from the measured ones by a median 59%, with one sign wrong, and 5 of 14 elements' signs were wrong too. For equal times the compounds' differed by 57%, with no sign wrong. With the phonons' own scattering they differed by 39%, with no sign wrong, in the 14 that gave a value. Most of the measurements are of films or were read off figures, and three doubtful ones were left out. Other studies of three of our worst misses, which we looked for only afterwards, differ from those used by up to tenfold and lie nearer to ours, so these figures may overstate our errors up to twofold.", "doubts": ["Some of these results are doubtful; see the notes after them."], "with_the_phonons'_scattering": {"method": "The linearised Boltzmann equation was solved at 295 K, at each functional's own 0 K lattice and without spin–orbit coupling, with harmonic phonons and their couplings from density-functional perturbation theory. It leaves out thermal expansion, anharmonicity, defects and all other scattering. The mean free path is ρλ over the resistivity, averaged over three axes.", "by_method": {"r²SCAN": {"Hall_coefficient_1e-10_m3_C": {"field along a": 4.57, "field along c": 0.415, "mean": 3.18}, "resistivity_uohm_cm": {"along a": 17.2, "along c": 30.1, "mean": 20.0}, "mean_free_path_nm": 7.26, "Hall_mobility_cm2_V_s": 16.0, "cell_lengths_A": [3.665, 3.665, 8.963]}}, "the_resistivity's_lab_check": "This method missed its lab check. At room temperature the main method differed from the measured phonon-limited resistivities of 10 compounds by a factor of 1.6 on average (7 too low). Studies of one compound can differ by 70%. It differed from 16 less certain values, most of which include defects' resistance, by a factor of 1.9 on average (15 too low)."}, "Hall_coefficient_at_295_K_for_assumed_scattering_1e-10_m3_C": {"r²SCAN": {"equal_mean_free_paths": {"field along a": 6.2, "field along c": 1.34, "mean": 4.58}, "equal_relaxation_times": {"field along a": 4.45, "field along c": 0.256, "mean": 3.05}}, "PBEsol": {"equal_mean_free_paths": {"field along a": 6.0, "field along c": 1.24, "mean": 4.42}, "equal_relaxation_times": {"field along a": 4.32, "field along c": 0.158, "mean": 2.93}}, "LAK": {"equal_mean_free_paths": {"field along a": 6.32, "field along c": 1.35, "mean": 4.67}, "equal_relaxation_times": {"field along a": 4.54, "field along c": 0.326, "mean": 3.13}}, "HSE06": {"equal_mean_free_paths": {"field along a": 6.37, "field along c": 1.69, "mean": 4.81}, "equal_relaxation_times": {"field along a": 4.19, "field along c": 0.583, "mean": 2.99}}, "r²SCAN with spin–orbit coupling": {"equal_mean_free_paths": {"field along a": 6.15, "field along c": 1.27, "mean": 4.52}, "equal_relaxation_times": {"field along a": 4.61, "field along c": 0.217, "mean": 3.14}}}, "its_mean_for_equal_paths": {"sign": "All 5 methods with a value have it positive, though they share that assumption.", "range_across_methods_1e-10_m3_C": 0.39, "as_percent_of_their_mean_size": 8.5}, "from_that_mean": {"r²SCAN": {"sign": "as of holes", "Hall_density_1e22_per_cm3": 1.36, "Hall_density_per_atom": 0.205, "Hall_mobility_for_each_nm_of_path_cm2_V_s": 3.11}, "PBEsol": {"sign": "as of holes", "Hall_density_1e22_per_cm3": 1.41, "Hall_density_per_atom": 0.213, "Hall_mobility_for_each_nm_of_path_cm2_V_s": 2.96}, "LAK": {"sign": "as of holes", "Hall_density_1e22_per_cm3": 1.34, "Hall_density_per_atom": 0.201, "Hall_mobility_for_each_nm_of_path_cm2_V_s": 3.2}, "HSE06": {"sign": "as of holes", "Hall_density_1e22_per_cm3": 1.3, "Hall_density_per_atom": 0.195, "Hall_mobility_for_each_nm_of_path_cm2_V_s": 3.29}, "r²SCAN with spin–orbit coupling": {"sign": "as of holes", "Hall_density_1e22_per_cm3": 1.38, "Hall_density_per_atom": 0.208, "Hall_mobility_for_each_nm_of_path_cm2_V_s": 3.03}}, "by_band_in_r²SCAN_for_equal_paths": {"about": "The bands near the Fermi level, upwards in energy, but for those with next to no part. Two that a screw axis sticks together on a face of the zone count as one.", "bands": [{"percent_of_the_conductivity": 16.8, "part_of_the_mean_Hall_coefficient_1e-10_m3_C": 3.01}, {"percent_of_the_conductivity": 83.2, "part_of_the_mean_Hall_coefficient_1e-10_m3_C": 1.57}]}, "magnetoresistance": {"about": "The rise of the resistivity in a field, in % and to no finer than 0.001, for equal paths. It depends only on the field times the path. A mean is over fields and currents along x, y and z. These values have no lab check.", "transverse_mean": {"r²SCAN": {"100 T nm": 2.1, "1000 T nm": 52.0}, "PBEsol": {"100 T nm": 2.0, "1000 T nm": 52.0}, "LAK": {"100 T nm": 2.1, "1000 T nm": 53.0}, "HSE06": {"100 T nm": 2.1, "1000 T nm": 51.0}, "r²SCAN with spin–orbit coupling": {"100 T nm": 2.3, "1000 T nm": 59.0}}, "longitudinal_mean": {"r²SCAN": {"100 T nm": 1.2, "1000 T nm": 19.0}, "PBEsol": {"100 T nm": 1.1, "1000 T nm": 18.0}, "LAK": {"100 T nm": 1.2, "1000 T nm": 19.0}, "HSE06": {"100 T nm": 1.2, "1000 T nm": 19.0}, "r²SCAN with spin–orbit coupling": {"100 T nm": 1.1, "1000 T nm": 18.0}}, "in_r²SCAN_at_100_T_nm": {"field along x": {"current along x": 1.3, "current along y": 1.5, "current along z": 2.7}, "field along y": {"current along x": 1.5, "current along y": 1.3, "current along z": 2.7}, "field along z": {"current along x": 2.0, "current along y": 2.0, "current along z": 0.92}}}, "Fermi_surface": {"r²SCAN": {"rho_lambda_1e-16_ohm_m2": {"along a": 12.9, "along c": 20.5, "mean": 14.7}, "mean_speed_1e5_m_s": 6.24, "ballistic_conductance_1e15_S_m2": {"(001)": 0.406, "(100)": 0.564, "(110)": 0.52, "(101)": 0.553, "(111)": 0.521}}, "PBEsol": {"rho_lambda_1e-16_ohm_m2": {"along a": 13.1, "along c": 20.6, "mean": 14.9}, "mean_speed_1e5_m_s": 5.88, "ballistic_conductance_1e15_S_m2": {"(001)": 0.404, "(100)": 0.556, "(110)": 0.511, "(101)": 0.545, "(111)": 0.512}}, "LAK": {"rho_lambda_1e-16_ohm_m2": {"along a": 12.8, "along c": 20.4, "mean": 14.6}, "mean_speed_1e5_m_s": 6.44, "ballistic_conductance_1e15_S_m2": {"(001)": 0.408, "(100)": 0.569, "(110)": 0.525, "(101)": 0.557, "(111)": 0.526}}, "HSE06": {"rho_lambda_1e-16_ohm_m2": {"along a": 12.7, "along c": 20.9, "mean": 14.6}, "mean_speed_1e5_m_s": 7.37, "ballistic_conductance_1e15_S_m2": {"(001)": 0.4, "(100)": 0.57, "(110)": 0.523, "(101)": 0.559, "(111)": 0.524}}, "r²SCAN with spin–orbit coupling": {"rho_lambda_1e-16_ohm_m2": {"along a": 13.1, "along c": 20.6, "mean": 14.9}, "mean_speed_1e5_m_s": 6.15, "ballistic_conductance_1e15_S_m2": {"(001)": 0.4, "(100)": 0.553, "(110)": 0.511, "(101)": 0.543, "(111)": 0.513}}}, "at_0_K": {"Hall_coefficient_1e-10_m3_C": {"r²SCAN": {"equal_mean_free_paths": {"field along a": 6.17, "field along c": 1.26, "mean": 4.53}, "equal_relaxation_times": {"field along a": 4.34, "field along c": 0.222, "mean": 2.97}}}, "largest_change_of_a_component_with_finer_meshes_and_sheets_in_r²SCAN": {"equal_mean_free_paths": {"1e-10_m3_C": 0.032, "percent_of_the_largest_component": 0.5}, "equal_relaxation_times": {"1e-10_m3_C": 0.029, "percent_of_the_largest_component": 0.7}}}, "copper_calculated_likewise": {"Hall_coefficient_at_295_K_1e-10_m3_C": {"with_the_phonons'_scattering": {"r²SCAN": -0.399, "PBEsol": -0.389, "RPBE": -0.477}, "equal_mean_free_paths": {"r²SCAN": -0.357, "PBEsol": -0.358, "LAK": -0.35, "HSE06": -0.375}, "equal_relaxation_times": {"r²SCAN": -0.452, "PBEsol": -0.453, "LAK": -0.444, "HSE06": -0.472}}, "transverse_magnetoresistance_at_100_T_nm_percent": {"r²SCAN": 0.027, "PBEsol": 0.027, "LAK": 0.027, "HSE06": 0.028}}, "structure_in_r²SCAN": {"conventional_cell": {"lengths_A": [3.6649, 3.6649, 8.9632], "angles_deg": [90.0, 90.0, 90.0]}, "primitive_vectors_A": [[3.6649, 0.0, 0.0], [0.0, 3.6649, 0.0], [0.0, 0.0, 8.9632]], "fractional_sites": [["Hf", 0.5, 0.0, 0.2656], ["Hf", 0.0, 0.5, 0.7344], ["Cu", 0.0, 0.0, 0.0], ["Cu", 0.5, 0.5, 0.0], ["Si", 0.0, 0.0, 0.5], ["Si", 0.5, 0.5, 0.5], ["Si", 0.5, 0.0, 0.8294], ["Si", 0.0, 0.5, 0.1706]]}, "notes_on_the_results": {"doubts": ["In HSE06 the program warned of a possible lower state, with a gap or unpaired spins, though true metals can get that warning too. None was searched for."]}, "run_times": ["r²SCAN relaxation of the crystal, with a search for lower electronic states, in our DFT code (8 atoms): 74 s on 32 vCPUs (AMD EPYC).", "r²SCAN Fermi sheets at 295 K, with their orbits in a magnetic field, in our DFT code, in which at least one calculation stopped for want of memory: 123 s on 16 vCPUs (AMD EPYC).", "r²SCAN Fermi sheets at 295 K, with their orbits in a magnetic field, in our DFT code (8 atoms): 114 s on 16 vCPUs (Intel Xeon).", "r²SCAN Fermi sheets at 0 K, with their orbits in a magnetic field, in our DFT code, 2 runs (8 atoms): 50 to 108 s each on 16 vCPUs (Intel Xeon).", "PBEsol Fermi sheets at 295 K, with their orbits in a magnetic field, in our DFT code, in which at least one calculation stopped for want of memory: 85 s on 16 vCPUs (Intel Xeon).", "PBEsol Fermi sheets at 295 K, with their orbits in a magnetic field, in our DFT code (8 atoms): 100 s on 16 vCPUs (Intel Xeon).", "LAK Fermi sheets at 295 K, with their orbits in a magnetic field, in our DFT code, in which at least one calculation stopped for want of memory: 42 s on 16 vCPUs (AMD EPYC).", "LAK Fermi sheets at 295 K, with their orbits in a magnetic field, in our DFT code (8 atoms): 96 s on 16 vCPUs (Intel Xeon).", "HSE06 Fermi sheets at 295 K, with their orbits in a magnetic field, in our DFT code, in which at least one calculation stopped for want of memory: 86 s on 16 vCPUs (AMD EPYC).", "HSE06 Fermi sheets at 295 K, with their orbits in a magnetic field, in our DFT code (8 atoms): 71 s on 16 vCPUs (Intel Xeon).", "r²SCAN with spin–orbit coupling Fermi sheets at 295 K, with their orbits in a magnetic field, in our DFT code, in which at least one calculation stopped for want of memory: 321 s on 16 vCPUs (Intel Xeon).", "r²SCAN with spin–orbit coupling Fermi sheets at 295 K, with their orbits in a magnetic field, in our DFT code (8 atoms): 171 s on 16 vCPUs (Intel Xeon).", "r²SCAN phonons and their Hall coefficient, in our DFT code (8 atoms): 1,774 s on 32 vCPUs (AMD EPYC).", "r²SCAN Fermi sheets at 295 K, for the sum over their triangles, in our DFT code (8 atoms): 20 s on 16 vCPUs (AMD EPYC).", "PBEsol Fermi sheets at 295 K, for the sum over their triangles, in our DFT code (8 atoms): 22 s on 16 vCPUs (AMD EPYC).", "LAK Fermi sheets at 295 K, for the sum over their triangles, in our DFT code (8 atoms): 24 s on 16 vCPUs (AMD EPYC).", "HSE06 Fermi sheets at 295 K, for the sum over their triangles, in our DFT code (8 atoms): 253 s on 16 vCPUs (Intel Xeon).", "r²SCAN with spin–orbit coupling Fermi sheets at 295 K, for the sum over their triangles, in our DFT code (8 atoms): 123 s on 16 vCPUs (AMD EPYC)."]}